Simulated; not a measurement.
{"formula": "SrCaO2", "space_group": "I4_1/amd", "property": "point defect", "of": {"defect": "La on Ca's site"}, "method": {"name": "DD-RSH-CAM supercell at one k-point, with the atoms held where r²SCAN left them after a search in PBEsol, and corrected for its size", "program": "VASP 6.6.1, with our DFT code for the band gap and the permittivities, and pydefect 0.10.1 for the correction", "known_error": "Seventeen donors' levels were 0.19 eV from measured ones on average, but the six deeper than 0.1 eV were 0.4 off and the worst 1.7."}, "notes": ["Charges from +1 to −1 were calculated, in a supercell of 64 atoms whose images lie 10.0 Å apart. There, at one mean-value k-point, away from Γ, VASP relaxed eight defect structures with PBEsol, and then, with r²SCAN, the best at each charge that the defect held. A relaxation stops, often at its first step in the second functional, once it is predicted to gain under 4 meV more in the first or 8 meV in the second, and that gain is counted. One that runs out of steps may have up to 50 meV left. The size correction (after Kumagai and Oba) uses a static permittivity of 16 to 22 by axis.", "VASP then ran DD-RSH-CAM on three of the defect's structures and on the perfect cell, with the atoms held. Those are the states that were stable in r²SCAN or might become so, with any other spin that lay lowest in PBEsol but that neither of the two could hold, and the hybrid hasn't tested any other charge. The valence-band top is the perfect cell's highest level, moved by r²SCAN's step from its k-point to the true top, and the gap of 6.7 eV is DD-RSH-CAM's by our DFT code. DD-RSH-CAM's share of exact exchange falls from 100% at short range to 28% at long range, which is the inverse of the crystal's electronic permittivity, and is half way between at 0.3 Å.", "Only the nearest neighbours are listed, so longer bonds may be left out.", "In our tests on nine oxides of Zn, Cd or main-group metals, DD-RSH-CAM's gap was always wider than the measured one, by 0.7 eV on average. So this gap may be too wide, and levels may lie nearer one edge or both than is given.", "The remaining notes are on the crystal's structure and ground state.", "The gap in r²SCAN is typically 20 to 30% too narrow, by our tests."], "caution": "Some of these results are doubtful; see the notes after them.", "values": {"host_band_gap_eV": 6.68, "stable_charges": [1, 0], "further_charges_may_be_stable": true, "transition_levels": [{"charges": "+1/0", "above_valence_band_eV": null, "below_conduction_band_eV": null}]}, "structure": {"origin_choice": 2, "cell": {"a": 5, "c": 9.926}, "sites": [["Sr", "4a", 0, 0.75, 0.125], ["Ca", "4b", 0, 0.25, 0.375], ["O", "8e", 0, 0.25, 0.1351]], "relaxed_in": "r²SCAN", "starting_structure": "a calculated one from the Alexandria database"}, "ground_state": {"method": "r²SCAN", "program": "our DFT code", "energy_above_hull_meV_per_atom": 35, "magnetic_order": "none"}, "notes_on_the_results": {"notes": ["A carrier that is widely spread in r²SCAN isn't shown to be localised in the hybrid. In so small a cell its exchange with itself and the size correction then make its level too deep, so that isn't settled.", "A charge of −1 isn't counted, since its last carriers may belong to the host, and stay near the defect only in so small a cell. But it may be a real state of the defect.", "As the Fermi level rises through the gap, the defect's charge seems to go from +1 to 0, then −1. (+1/0) isn't settled, and came out 6.22 eV above the valence-band top and 0.47 eV below the conduction-band bottom. (0/−1) isn't settled, and came out 6.52 eV above the valence-band top and 0.17 eV below the conduction-band bottom.", "Counting from the valence-band top, the study from r²SCAN's energies, in HSE06's gap of 5.0 eV, has (+1/0) shallow, about 0.019 eV from the conduction-band bottom by a hydrogen-like model.", "At a charge of +1, it has 6 O at 2.40 to 2.48 Å, where Ca had 6 O at 2.38 to 2.50 Å. At a charge of 0, with one unpaired electron and 35% of the atoms' spin on one La, it has 6 O at 2.40 to 2.52 Å, where Ca had 6 O at 2.38 to 2.50 Å. At a charge of −1, it has 6 O at 2.41 to 2.56 Å, where Ca had 6 O at 2.38 to 2.50 Å.", "Where La has a partly filled d or f shell, its levels are less sure, since its structures and spins come from semilocal functionals, and a hybrid too can misplace such a shell. At a charge of −1 the extra electrons spread widely from each of the search's usual starting structures that settled in PBEsol, whose conduction band lies too low. So three distorted starting structures were relaxed again at a k-point where that band lies 0.76 eV higher. None gave a settled structure with those electrons localised in the gap. A DX centre isn't ruled out.", "The remaining notes are on the crystal's structure and ground state.", "Another structure of this formula, one from Alexandria in space group R-3m, lies 6 meV per atom below the crystal."]}, "run_times": {"this_property": ["Our DFT code, r²SCAN DFPT permittivity and Born charges with their ground state (8 atoms, 75 k-points, further k-points of its own for the field's response): 15 s on 4 vCPUs (AMD EPYC).", "Our DFT code, RPA@r²SCAN dielectric matrix at one q-point with its ground state (8 atoms, 9 k-points, 1,114 empty bands, 150 eV screening cutoff): 16 s on 16 vCPUs (AMD EPYC).", "Our DFT code, DD-RSH-CAM single point (8 atoms, 75 k-points): 10 s on 16 vCPUs (AMD EPYC).", "Our DFT code, DD-RSH-CAM's screened stand-in single point with band energies (8 atoms, 75 k-points, bands at 1 k-point): 13 s on 16 vCPUs (AMD EPYC).", "Our DFT code, r²SCAN single point (8 atoms, 75 k-points): 4 s on 4 vCPUs (AMD EPYC).", "Our DFT code, HSE06 single point with band energies (8 atoms, 75 k-points, bands at 1 k-point): 17 s on 16 vCPUs (AMD EPYC).", "Our DFT code, r²SCAN single point with band energies (8 atoms, 147 k-points, bands at 4 k-points): 5 s on 4 vCPUs (AMD EPYC).", "Our DFT code, r²SCAN DFPT Γ-point phonons, permittivity and Born charges with their ground state (8 atoms, 75 k-points, further k-points of its own for the field's response): 26 s on 4 vCPUs (AMD EPYC).", "pydefect, finite-size charge corrections, 11 runs: 2 to 3 s each on 4 vCPUs (AMD EPYC), summing to 24 s.", "Its runs, timed or not, include those on the perfect crystal, and the semilocal search for the defect's structures."]}}